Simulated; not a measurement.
{"formula": "Ni3(O2)4", "space_group": "R-3", "property": "phonon spectrum", "method": {"name": "harmonic phonons by finite displacements in r²SCAN+U", "program": "Our DFT code for the forces and phonopy 4.13 for the interpolation, with our own scripts for the force constants and sums", "known_error": "In our tests of r²SCAN, 11 of 136 crystals with a measured structure had an imaginary mode, and in 7 crystals whose lowest mode was at 20i to 73i cm⁻¹, VASP's lay within 9 cm⁻¹ of it."}, "notes": ["The force constants are from frozen waves at 12 distinct wavevectors, on a superlattice that is at least 13 Å across.", "The k-mesh stands for a supercell 46 Å across, and not the 48 or more that we aim at in a metal, to keep within our limits on one calculation's memory and time.", "Its magnetic state has less symmetry than its space group, as has any distortion that comes with it, which can split modes, and where it makes two kinds of one named point, the softer is listed.", "The electrons are smeared by 0.15 eV, which weakens any anomaly that comes from the Fermi surface.", "The zone's boundary is listed only where a wave doubles the cell.", "The forces are those of its calculated ferrimagnetic order at 0 K.", "r²SCAN can invent an imaginary mode in a magnetic metal: in our test it gave a stable ferromagnet (hcp Co) a large one, in two programs.", "The k-points can move a metal's low modes far: in our tests a denser mesh raised one by half in one metal, and made a large imaginary one real in another.", "The dispersion's lines are in the reciprocal axes of the conventional cell, and run from Γ up to the wave that doubles the primitive cell. A point with * is interpolated, which is least sure for the lowest branches, and can make a real mode imaginary. The moments make some equivalent directions unlike. Each line is only one of those, and its indices don't say which.", "A negative frequency is an imaginary one.", "Wavevectors q are in the reciprocal axes of the conventional cell.", "The remaining notes are on the crystal's structure and ground state.", "r²SCAN+U can choose the wrong magnetic order, or give one to a crystal that really has none."], "caution": "Some of these results are doubtful; see the notes after them.", "values": {"has_imaginary_modes": null, "most_imaginary_frequency_cm-1": null, "most_imaginary_at": null, "highest_frequency_cm-1": null, "optical_frequencies_at_gamma_cm-1": null, "frequencies_at_zone_boundary_cm-1": null, "dispersion_cm-1": null, "density_of_states": null, "mean_frequency_cm-1": null, "zero_point_energy_meV_per_atom": null, "vibrational_entropy_J_per_K_mol_atoms": null, "isochoric_heat_capacity_J_per_K_mol_atoms": null}, "structure": {"cell": {"a": 6.67, "c": 8.052}, "sites": [["Ni", "9d", 0.5, 0, 0.5], ["O", "6c", 0, 0, 0.0902], ["O", "18f", 0.0491, 0.4352, 0.0258]], "relaxed_in": "r²SCAN+U (U = 2.4 eV on Ni)", "starting_structure": "a calculated one from the Open Quantum Materials Database"}, "ground_state": {"method": "r²SCAN+U", "program": "our DFT code", "energy_above_hull_meV_per_atom": 101, "magnetic_order": "ferrimagnetic"}, "notes_on_the_results": {"notes": ["The imaginary modes weren't calculated again with more k-points, although too few can make one where the bands are steep.", "There are imaginary modes at 2 of the 12 wavevectors that were calculated. The lowest calculated mode is 273i cm⁻¹ at q = (0, 0, 3/2). It has 66% of its kinetic energy on Ni and 34% on O, and moves the atoms mostly perpendicular to c. O moves furthest. So the crystal, as calculated, would distort at 0 K. But the noise in the force constants is put at 1.24 eV/Å², far above the usual. With a Hubbard U that can mean that the slightest shifts rearrange the electrons, so that the forces aren't proportional to them. The size of that frequency then means little.", "The sums over the modes don't count as values, since they need every mode to be real. With every imaginary mode, which is 0.3% of all, taken as a real one of the same size, the sums over the zone give a mean frequency of 410 cm⁻¹, a zero-point energy of 76.3 meV per atom, and at 298 K an entropy of 15.8 and a heat capacity of 18.0 J/(K·mol of atoms). The lowest gap in the spectrum runs from 463 to 489 cm⁻¹.", "With a Hubbard U, so large an imaginary mode, beside unusually noisy force constants, may mean that the electrons' calculated state is itself unstable, or nearly so, to an order of charges or orbitals that its cell or symmetry leaves out. It then doesn't show that the real crystal distorts. So none of its frequencies counts as a value.", "It's calculated as a metal, without LO–TO splitting, so if the real crystal has a gap, the top of each band of modes may be too low.", "The remaining notes are on the crystal's structure and ground state.", "The crystal comes out as a metal with its U, which suits insulators: a U favours moments, and an order of charges or orbitals that would open a gap can be missed."]}, "run_times": {"this_property": ["Our DFT code, r²SCAN+U single point, 240 runs (spin-polarised): from 36 s (11 atoms, 768 k-points) to 21 min (44 atoms, 192 k-points) on 16 vCPUs (AMD EPYC), summing to 20 h.", "phonopy, phonon spectrum and thermal properties from given force constants (11 atoms): 2 s on 4 vCPUs (AMD EPYC).", "phonopy, phonon density of states from given force constants (11 atoms): 2 s on 4 vCPUs (AMD EPYC).", "phonopy, phonon dispersion from given force constants (11 atoms): 1 s on 4 vCPUs (AMD EPYC).", "Together these used 323 vCPU-hours."]}}